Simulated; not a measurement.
{"formula": "Cs2PCl7", "space_group": "Fm-3m", "property": "refractive index and optical absorption", "method": {"name": "r²SCAN+rVV10 by independent particles, moved to HSE06's gap, without excitons, local fields, phonons or spin–orbit coupling", "program": "dft", "known_error": "In our tests on 54 crystals with direct gaps over 1.2 eV, it missed the refractive index measured below the gap by 3% on average, while Abbe numbers were about a quarter too high, and absorption near the edge was often only half the measured."}, "notes": ["The onsets share the error of HSE06's gap. In our tests on 150 semiconductors to which it gave 1 to 4 eV, HSE06 missed the measured gap by 0.3 eV on average, and was up to about 1 eV too narrow in ionic ones.", "The remaining notes are on the crystal's structure and ground state.", "The gap of a halide in r²SCAN+rVV10 is typically 25 to 35% too narrow, by our tests."], "caution": "Some of these results are doubtful; see the notes after them.", "structure": {"cell": {"a": 10.418}, "sites": [["Cs", "8c", 0.25, 0.25, 0.25], ["P", "4a", 0, 0, 0], ["Cl", "4b", 0.5, 0.5, 0.5], ["Cl", "24e", 0.2105, 0, 0]], "relaxed_in": "r²SCAN+rVV10", "starting_structure": "a calculated one from the Alexandria database"}, "values": {"refractive_index_at_long_wavelengths": 2.1, "electronic_permittivity": 4.42, "refractive_index_at_589_nm": 2.56, "abbe_number": null, "onset_of_direct_absorption_at_1_per_μm_eV": 2.35, "onset_above_band_gap_eV": 0.47, "onset_of_direct_absorption_at_10_per_μm_eV": 2.47, "direct_absorption_at_589_nm_per_μm": 0, "efficiency_of_an_ideal_solar_cell_0.5_μm_thick_by_direct_absorption_percent": 11.6}, "ground_state": {"method": "r²SCAN+rVV10", "program": "dft", "energy_above_hull_meV_per_atom": 31, "magnetic_order": "none"}, "notes_on_the_results": {"notes": ["Every transition is moved up by 0.64 eV, which makes the least direct gap 2.35 eV, as in HSE06. The band gap in HSE06 is 1.88 eV, and without phonons nothing is absorbed between the two.", "The transition across r²SCAN+rVV10's least direct gap, at X, is allowed: its Kane energy 2|p|²/m is 1.16 eV, as a mean over polarisations. Another strong transition lies only 0.14 eV higher, and isn't counted.", "Up to 9 eV, the mean ε₂, smoothed by 0.1 eV, has 5 peaks, of which the lowest in energy and the most prominent are 11 at 2.7 eV, 3.8 at 6.0 eV, 0.82 at 7.2 eV and 4.2 at 8.5 eV.", "The index rises by 1.6040 from 656 to 486 nm, for an Abbe number of 1.0, which doesn't count, since the crystal absorbs at or near those wavelengths.", "Sunlight (AM1.5G) offers 17.5 mA/cm² above the band gap of 1.88 eV, of which a film 500 nm thick on a mirror, with no reflection at its front, absorbs 8.1 by direct transitions. With only the radiative loss of a perfect absorber with that gap, a film's efficiency would be 11.6%. With so indirect a gap a real film also absorbs with a phonon's help, as silicon does, and could be far more efficient."]}, "run_times": {"this_property": ["HSE06 single point (10 atoms, 4×4×4 k-mesh): 7 s on 16 vCPUs (Intel Xeon).", "r²SCAN+rVV10 single point with independent-particle optics (10 atoms, 4×4×4 k-mesh, 87 bands, k·p interpolation between the k-points): 26 s on 4 vCPUs (Intel Xeon).", "r²SCAN+rVV10 single point with independent-particle optics (10 atoms, 4×4×4 k-mesh, 1 k-point for the optics, 19 empty bands): 22 s on 4 vCPUs (Intel Xeon).", "Together these used 5.1 vCPU-minutes."]}}